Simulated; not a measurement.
{"formula": "AgCuF3", "space_group": "C2/m", "property": "effective masses", "method": {"name": "r²SCAN without spin–orbit coupling or phonons, as the bare bands' conductivity masses, averaged over each edge's carriers at 300 K", "program": "The DFT code and BoltzTraP2 26.3.1"}, "notes": ["A carrier's mass is the harmonic mean over directions.", "The distance to the next band is the least at one k-point, among the states within 0.1 eV of the edge.", "The masses are averaged over magnetic domains.", "The moments are held in their order, which a real crystal may have lost at 300 K. Another order, even of nearly the same energy, can halve or double a heavy mass.", "Values are capped at 50 mₑ. A heavier mass is only rough, and the interpolation's noise can make it far too light.", "The remaining notes are on the crystal's structure and ground state.", "r²SCAN can choose the wrong magnetic order, or give one to a crystal that really has none."], "caution": "Some of these results are doubtful; see the notes after them.", "structure": {"cell": {"a": 10.618, "b": 3.857, "c": 6.449, "beta": 103.38}, "sites": [["Ag", "4i", 0.1153, 0, 0.4167], ["Cu", "4i", 0.3719, 0, 0.0827], ["F", "4i", 0.14, 0, 0.9236], ["F", "4i", 0.3461, 0, 0.3602], ["F", "4i", 0.4063, 0, 0.8087]], "relaxed_in": "r²SCAN", "starting_structure": "a calculated one from the Alexandria database"}, "values": {"electron_mass_mₑ": 8.2, "electron_masses_by_direction_mₑ": {"along c": 5.3, "along b": 5.9, "normal to the bc plane": "over 50"}, "electron_density_of_states_mass_mₑ": 16, "effective_density_of_conduction_states_at_300_K_per_cm3": 1.6e+21, "distance_to_the_next_conduction_band_of_its_spin_eV": 0.0, "hole_mass_mₑ": 3.5, "hole_masses_by_direction_mₑ": {"along b": 1.6, "along c": 4.9, "normal to the bc plane": "over 50"}, "hole_density_of_states_mass_mₑ": 7.1, "effective_density_of_valence_states_at_300_K_per_cm3": 4.7e+20, "distance_to_the_next_valence_band_of_its_spin_eV": 0.01}, "ground_state": {"method": "r²SCAN", "program": "dft", "energy_above_hull_meV_per_atom": 17, "magnetic_order": "antiferromagnetic"}, "notes_on_the_results": {"notes": ["Electrons: 5.27 mₑ along c, 5.86 along b and 250 normal to the bc plane, with a harmonic mean of 8.24. Their density-of-states mass, with all bands and valleys, is 16.2 mₑ. At the edge's own wavevector, the next band of its spin lies 0.07 eV higher. Among the states within 0.1 eV of the edge, that vertical distance falls to zero.", "Holes: 1.56 mₑ along b, 4.87 along c and 160 normal to the bc plane, with a harmonic mean of 3.52. Their density-of-states mass, with all bands and valleys, is 7.07 mₑ. At the edge's own wavevector, the next band of its spin lies 0.05 eV lower. Among the states within 0.1 eV of the edge, that vertical distance falls to about 0.01 eV.", "The gap of these bands, 1.31 eV, is well under HSE06's, 3.18, but HSE06 can overstate the gaps of such compounds, so either may be the nearer.", "The magnetic cell is twice as large as the crystal's primitive cell. That folds the bands, so the next band can be the same one, brought from another wavevector.", "The remaining notes are on the crystal's structure and ground state.", "The crystal lies 17 meV per atom above another structure of this formula, one from the Materials Project in space group P-1.", "Without a U, the gap in r²SCAN of a compound with moments on an open d shell can be several times too narrow."], "on_the_method": {"known_error": "We have no test on magnets or on bands as narrow as its electrons' and holes', whose masses depend strongly on the functional, and whose real carriers often hop as small polarons."}}, "run_times": {"this_property": ["r²SCAN single point with band energies, 6 runs (20 atoms, 175 k-points, spin-polarised): from 23 s (bands at 7 k-points) to 77 s (bands at 320 k-points) on 16 vCPUs, summing to 4.8 min.", "BoltzTraP2, band interpolation and Boltzmann transport (20 atoms, 18 bands, 382 irreducible k-points): 14 s on 4 vCPUs (AMD EPYC).", "Together these used 77 vCPU-minutes."]}}